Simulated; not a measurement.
{"material": "amorphous B₆₄H₂₉N₇ at 2.025 g/cm³", "nominal_atomic_percent": {"B": 64.0, "H": 29.0, "N": 7.0}, "how_its_cells_were_made": "Learned potentials (NEPs) cooled 6 melts of about 126 atoms (starting temperature 2100 to 2400 K) at 4.7 to 20 K/ps, at the stated density. Of several coolings of each, the amorphous one of lowest energy was annealed by the learned potential PET-MAD. The amorphous ones were 6 from NEP89. VASP, in r²SCAN+rVV10 without spin, then relaxed each glass's atoms at 0 K. Springs hindered gas molecules from forming while it was hot. The density is an input. So fast a quench leaves far more dangling bonds than a real film has, and the composition may really crystallise or unmix.", "cell": "Number 2 of 6. One cell's values scatter about the glass's.", "atoms_in_the_cell": {"B": 82, "H": 37, "N": 9}, "structure": {"method": "A learned potential's quench, last relaxed in r²SCAN+rVV10 by our DFT code.", "cubic_cell_side_angstrom": 9.513, "positions_angstrom": {"B": [[2.33, 5.43, 9.32], [5.27, 7.44, 3.23], [3.91, 0.79, 8.3], [5.0, 0.48, 2.74], [5.18, 8.57, 1.69], [2.17, 7.86, 7.91], [9.16, 6.83, 0.24], [7.83, 1.83, 6.3], [3.57, 5.65, 5.69], [4.97, 8.7, 4.41], [6.45, 2.23, 7.23], [4.16, 6.37, 0.46], [7.74, 9.3, 6.51], [6.7, 4.98, 6.44], [8.78, 9.23, 3.79], [6.11, 8.99, 7.02], [6.81, 1.09, 0.43], [4.37, 2.97, 6.6], [5.43, 1.21, 8.93], [5.32, 0.91, 7.25], [0.91, 7.64, 1.07], [0.82, 7.7, 6.97], [1.0, 9.25, 8.16], [5.34, 6.33, 8.57], [4.42, 5.04, 4.39], [0.19, 3.4, 2.97], [8.97, 9.48, 9.02], [8.76, 3.12, 5.51], [4.98, 7.86, 9.36], [5.73, 2.46, 0.49], [8.39, 5.27, 7.5], [6.98, 3.37, 5.67], [9.31, 3.68, 8.2], [3.5, 7.83, 3.72], [1.23, 6.67, 9.0], [6.5, 8.14, 8.47], [6.01, 9.17, 0.18], [0.85, 9.29, 0.49], [0.06, 4.2, 6.59], [9.36, 2.51, 6.95], [8.19, 4.74, 5.73], [8.93, 8.47, 0.9], [7.6, 0.5, 4.9], [3.56, 8.68, 8.6], [7.58, 0.86, 3.18], [8.08, 2.38, 8.23], [3.23, 2.42, 7.97], [6.38, 8.84, 5.4], [8.06, 8.91, 2.26], [8.15, 7.65, 3.4], [5.85, 5.88, 3.98], [6.45, 3.26, 8.69], [3.6, 7.96, 0.79], [3.41, 1.11, 2.43], [6.72, 7.74, 2.28], [8.92, 8.6, 7.54], [9.07, 6.79, 8.0], [4.38, 6.04, 3.04], [6.52, 0.12, 1.83], [3.3, 3.86, 8.91], [6.51, 7.46, 4.33], [5.94, 0.66, 4.27], [2.06, 8.24, 9.46], [3.77, 1.4, 6.7], [3.87, 5.41, 8.52], [2.99, 6.08, 4.06], [2.49, 7.36, 5.13], [2.16, 3.05, 1.34], [4.42, 6.27, 7.04], [4.04, 2.09, 0.0], [6.66, 4.86, 8.15], [3.5, 7.73, 6.85], [3.55, 8.82, 2.35], [5.13, 7.72, 7.48], [3.53, 8.69, 5.35], [7.92, 8.16, 4.97], [5.43, 5.78, 5.67], [7.92, 4.07, 9.01], [5.75, 3.76, 7.19], [8.11, 7.94, 8.91], [3.72, 3.74, 5.21], [4.79, 2.37, 1.94]], "H": [[1.12, 4.62, 6.27], [8.01, 4.2, 0.66], [0.69, 3.62, 8.95], [8.76, 1.74, 0.53], [6.36, 3.27, 4.67], [0.48, 6.77, 5.1], [6.9, 6.82, 1.54], [0.45, 9.41, 3.86], [2.89, 1.15, 4.81], [1.32, 7.28, 2.13], [2.72, 3.31, 4.67], [2.01, 5.48, 3.7], [6.41, 5.77, 9.05], [4.5, 4.4, 9.01], [8.55, 5.06, 3.4], [4.82, 3.14, 2.85], [1.51, 0.71, 7.79], [5.49, 1.64, 4.74], [0.78, 1.81, 6.81], [0.12, 1.73, 4.2], [8.89, 6.77, 3.21], [3.89, 4.67, 1.57], [2.59, 0.07, 2.06], [6.69, 5.24, 3.42], [1.22, 0.74, 1.03], [5.47, 5.05, 1.59], [2.96, 4.63, 6.15], [2.86, 1.53, 3.39], [1.17, 1.74, 2.44], [1.96, 0.5, 6.0], [7.82, 1.98, 2.86], [8.64, 5.91, 0.75], [2.06, 2.68, 7.92], [1.11, 2.92, 4.69], [8.32, 7.4, 5.75], [8.38, 5.52, 4.87], [9.24, 5.09, 1.86]], "N": [[4.54, 5.47, 1.64], [9.11, 4.59, 2.72], [2.93, 0.6, 5.67], [8.21, 1.29, 9.3], [0.16, 2.74, 4.33], [1.04, 2.68, 2.1], [1.12, 7.37, 5.6], [3.28, 2.08, 1.31], [2.44, 4.18, 0.54]]}}, "density": {"method": "It's an input.", "g_per_cm3": 2.02}, "pressure": {"method": "The static pressure at that density, in r²SCAN+rVV10 by our DFT code.", "known_error": "It was within 1.5 GPa of VASP's in 19 films. It depends on the quench, and isn't a prediction of a deposited film's stress.", "gpa": 8.6}, "thermal_conductivity": {"method": "Calculated by the harmonic theory of Allen and Feldman, in r²SCAN+rVV10 without spin, by our plane-wave PAW DFT code. That relaxed the cell's atoms again at its volume, to 0.003 eV/Å, and found its force constants by perturbation theory, at 500 eV and the k-point (¼, ¼, ¼). They were interpolated to 4×4×4 wavevectors, with the long-ranged forces of the Born charges. A mode's diffusivity sums its couplings to the others by the heat flux, and we gave that sum's delta function a Gaussian's standard deviation of 2 meV, which is four spacings of the lower half of the modes. The modes have Bose–Einstein statistics, and the structure is frozen at every temperature. Anharmonicity, the long free paths of sound waves, any electrons' heat and a film's interfaces are left out.", "known_error": "It failed its check, and can read far too low. For 17 films of silicon nitride, silicon and carbon at room temperature, it gave a median 0.7 of the measured value, and 0.4 to 1.0 for eight in ten. It told them apart no better than one constant does. Hydrogenated silicon came out at a third of the measured value, and a bulk diamond-like carbon at under a tenth. Three carbon films read 0.8 to 1.5 at room temperature, and 0.4 to 0.9 at 100 K.", "cautions": ["Some of these results are doubtful; see the notes after them."], "at_300_k_w_per_m_k": 1.07, "along_x_y_and_z_at_300_k_w_per_m_k": [0.993, 1.05, 1.17], "by_temperature_w_per_m_k": {"100 K": 0.369, "150 K": 0.598, "200 K": 0.791, "250 K": 0.947, "300 K": 1.07, "400 K": 1.24, "500 K": 1.35, "600 K": 1.42}, "notes_on_the_results": {"cautions": ["In this cell, halving or doubling the Gaussian changes the value at 100 K by 22%."]}}, "dielectric_response": {"method": "Perturbation theory in r²SCAN+rVV10 by our DFT code, on a shifted 2×2×2 mesh, with the ions' part from the harmonic modes at Γ. One soft mode can dominate that part in a cell.", "known_error": "These weren't checked against measurements, and defect levels in a quenched cell's gap can inflate them. In 16 cells the electronic constant was a median 7% above that of a method in VASP, and the static one 11%. In this cell, the program warned that the k-points may be too few for this response.", "electronic_dielectric_constant": 9.49, "static_dielectric_constant": 11.5, "mean_born_charges_e": {"B": 0.22, "H": -0.05, "N": -1.78}}, "run_times": ["r²SCAN+rVV10 relaxation, perturbation theory with a field and Allen–Feldman sums in our DFT code (128 atoms): 500 s on 16 vCPUs (AMD EPYC)."]}